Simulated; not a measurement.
{"formula": "BaAuScSe3", "space_group": "P2_1/m", "property": "effective masses", "method": {"name": "r²SCAN+rVV10 without spin–orbit coupling or phonons, as the bare bands' conductivity masses, averaged over each edge's carriers at 300 K", "program": "The DFT code and BoltzTraP2 26.3.1"}, "notes": ["A carrier's mass is the harmonic mean over directions.", "The distance to the next band is the least at one k-point, among the states within 0.1 eV of the edge.", "Spin–orbit coupling on its heavy atoms can change the masses markedly."], "caution": "Some of these results are doubtful; see the notes after them.", "structure": {"cell": {"a": 8.203, "b": 4.094, "c": 9.461, "beta": 107.13}, "sites": [["Ba", "2e", 0.2203, 0.25, 0.2613], ["Au", "2e", 0.099, 0.25, 0.5937], ["Sc", "2e", 0.6807, 0.25, 0.1575], ["Se", "2e", 0.1026, 0.25, 0.8697], ["Se", "2e", 0.5489, 0.25, 0.8597], ["Se", "2e", 0.7159, 0.25, 0.4528]], "relaxed_in": "r²SCAN+rVV10", "starting_structure": "a calculated one from the Alexandria database"}, "values": {"electron_mass_mₑ": 0.45, "electron_masses_by_direction_mₑ": {"along b": 0.29, "along a": 0.34, "normal to the ab plane": 4.5}, "electron_density_of_states_mass_mₑ": 0.63, "effective_density_of_conduction_states_at_300_K_per_cm3": 1.3e+19, "conduction_bottom_at": "Γ", "distance_to_the_next_conduction_band_eV": 0.36, "hole_mass_mₑ": 0.5, "hole_masses_by_direction_mₑ": {"along b": 0.21, "at 10° from the normal to the bc plane": 1.2, "at 10° from c": 2.3}, "hole_density_of_states_mass_mₑ": 0.73, "effective_density_of_valence_states_at_300_K_per_cm3": 1.6e+19, "valence_top_at": "Γ", "distance_to_the_next_valence_band_eV": 0.5}, "ground_state": {"method": "r²SCAN+rVV10", "program": "dft", "energy_above_hull_meV_per_atom": 45, "magnetic_order": "none"}, "notes_on_the_results": {"notes": ["The gap of these bands, 0.38 eV, is well under HSE06's with spin–orbit coupling, 0.85, so a light band's mass is probably too light.", "The remaining notes are on the crystal's structure and ground state.", "In r²SCAN+rVV10, a gap as narrow as this crystal's is often half the real one, or less."], "on_the_method": {"known_error": "These bands' gap is far from HSE06's, which our tests don't cover, and a light band's mass can then be off by a factor of two or more."}}, "run_times": {"this_property": ["r²SCAN+rVV10 single point with band energies, 6 runs (12 atoms, 80 k-points): from 12 s (bands at 55 k-points) to 27 s (bands at 263 k-points) on 16 vCPUs (AMD EPYC), summing to 2.1 min.", "BoltzTraP2, band interpolation and Boltzmann transport (12 atoms, 3 bands, 678 irreducible k-points): 35 s on 4 vCPUs (AMD EPYC).", "Together these used 35 vCPU-minutes."]}}